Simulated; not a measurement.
{"formula": "NaMgBeF5", "space_group": "C2/c", "property": "relaxed structure and formation energy", "method": {"name": "r²SCAN", "program": "dft", "known_error": "On oxides and halides in our tests, it missed measured formation enthalpies by 0.07 eV per atom and volumes by 1% on average. Its competing phases and elements may have used any of our builds. Put on one zero, their energies agreed within 0.13 meV per atom in nine of ten, but about one magnetic run in fifty ended in another state."}, "notes": ["A learned potential took the relaxation's first steps, and DFT finished it. No distortion of lower symmetry was looked for, except any that an order of spins or orbitals brings, so the crystal may be unstable against one.", "The hull is built from a list of measured and predicted phases of these elements, in the same method. Most of those were relaxed by a learned potential and then loosely by DFT, which in a few left the potential's cell as it was.", "A label such as F1 counts that element's sites, in the structure's order.", "The formation energy is relative to bcc Na, hcp Mg, hcp Be and F₂ molecules.", "Our list of phases has no other structure of this formula, so none was compared.", "The gap of a halide in r²SCAN is typically 25 to 35% too narrow, by our tests."], "values": {"formation_energy_eV_per_atom": -3.53, "energy_above_hull_meV_per_atom": 0, "cohesive_energy_eV_per_atom": 4.9, "band_gap_eV": 8.12, "gap_is_direct": false, "least_direct_gap_eV": 8.13, "density_g_per_cm3": 2.82, "volume_Å3_per_atom": 11.13, "magnetic_order": "none", "dimensions_of_bonding": 3, "is_polar": false, "nearest_neighbours_Å": {"Be–F": 1.56, "Mg–F": 1.9, "Na–F": 2.17}, "neighbours": {"Na": "7 F (5 at 2.17 to 2.38 and 2 at 2.72 Å) [2 more F at 3.16 Å]", "Mg": "6 F (2 at 1.90, 2 at 2.01 and 2 at 2.02 Å) [MgF₆ octahedron]", "Be": "4 F at 1.56 Å [BeF₄ tetrahedron, angles 105 to 112°]", "F1": "2 Mg at 1.90 Å (137° apart) and 1 Na at 2.17 Å", "F2": "1 Be at 1.56 Å, 1 Mg at 2.02 Å and 2 Na at 2.38 and 2.72 Å", "F3": "1 Be at 1.56 Å, 1 Mg at 2.01 Å and 1 Na at 2.34 Å"}, "shortest_distances_of_other_pairs_Å": {"Na–Be": 2.94, "Mg–Be": 3.23, "Na–Mg": 3.3, "Mg–Mg": 3.53, "Be–Be": 3.88, "Na–Na": 3.99}, "lowest_mixture_of_other_formulas": [{"formula": "NaBeF3", "space_group": "C2/c", "share_of_atoms": 0.625, "formation_energy_eV_per_atom": -3.33, "structure_is_by_analogy": true}, {"formula": "MgF2", "space_group": "P4_2/mnm", "share_of_atoms": 0.375, "formation_energy_eV_per_atom": -3.835, "structure_is_from": "the Materials Project"}], "energy_above_that_mixture_meV_per_atom": -10}, "structure": {"cell": {"a": 6.472, "b": 8.521, "c": 7.062, "beta": 113.82}, "sites": [["Na", "4e", 0, 0.3369, 0.25], ["Mg", "4a", 0, 0, 0], ["Be", "4e", 0, 0.6819, 0.25], ["F", "4e", 0, 0.0818, 0.25], ["F", "8f", 0.1058, 0.2121, 0.6325], ["F", "8f", 0.1772, 0.4295, 0.9081]], "relaxed_in": "r²SCAN", "before_relaxation": {"source": "a calculated one from the Alexandria database", "space_group": "C2/c", "cell": {"a": 6.618, "b": 8.645, "c": 7.196, "beta": 114.09}, "sites": [["Na", "4e", 0, 0.335, 0.25], ["Mg", "4a", 0, 0, 0], ["Be", "4e", 0, 0.681, 0.25], ["F", "4e", 0, 0.0801, 0.25], ["F", "8f", 0.1009, 0.2135, 0.6305], ["F", "8f", 0.1781, 0.4307, 0.9035]]}}, "notes_on_the_results": {"notes": ["Through its 7 F, Na shares edges with 2 Na, 4 Mg and 1 Be, and corners with 4 Be. Through its 6 F, Mg shares edges with 4 Na, and corners with 2 Mg (Mg–F–Mg 137°) and 4 Be. Through its 4 F, Be shares an edge with 1 Na, and corners with 4 Na and 4 Mg.", "The relaxed crystal is itself among the listed phases, one from Alexandria.", "No moments survive from a start with parallel spins.", "The band gap is indirect, from a point near k = (0.32, 0, −0.18) to Γ. The least direct gap lies at Γ. Here k is in the reciprocal axes of the conventional cell."]}, "run_times": {"relaxation_and_ground_state": ["The learned potential PET-MAD, first guess at the structure, which DFT may not use (16 atoms): 12 s on 4 vCPUs (Intel Xeon).", "r²SCAN single point (16 atoms, 48 k-points, spin-polarised): 11 s on 4 vCPUs (Intel Xeon).", "r²SCAN single point (16 atoms, 245 k-points): 7 s on 16 vCPUs (AMD EPYC).", "r²SCAN relaxation (16 atoms, 48 k-points, 4 steps): 6 s on 16 vCPUs (AMD EPYC).", "r²SCAN single point with band energies (16 atoms, 48 k-points, bands at 115 k-points): 8 s on 16 vCPUs (AMD EPYC).", "r²SCAN single point with band energies (16 atoms, 48 k-points, bands at 15 k-points): 9 s on 4 vCPUs (AMD EPYC).", "Together these used 7.7 vCPU-minutes."]}}